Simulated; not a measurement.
{"formula": "Bi2S3", "space_group": "R-3m", "property": "lattice thermal conductivity", "of": {"temperature_K": 600}, "method": {"name": "the phonons' Boltzmann equation with three-phonon, four-phonon and isotope scattering, and wave-like tunnelling between branches, on forces from r²SCAN+rVV10", "program": "The DFT code, phono3py 4.13 and FourPhonon 1.3, with our own scripts for the force constants", "known_error": "In our tests near 300 K, some in PBEsol, crystals that were too anharmonic for this method or had imaginary modes came out at 0.3 to 4 times the measured value."}, "notes": ["Wavevectors q are in the reciprocal axes of the conventional cell.", "The vibrations are calculated without spin–orbit coupling, which can shift them with such heavy atoms.", "The remaining notes are on the crystal's structure and ground state.", "The ground state's two gaps alone don't show whether spin–orbit coupling has inverted the bands.", "Without spin–orbit coupling, the gap in r²SCAN+rVV10 of a compound of Pb, Bi or Po can be far wider than the real one, as it is in PbTe and Bi₂Te₃.", "With spin–orbit coupling a gap in r²SCAN+rVV10 is usually too narrow, unless the bands are inverted, so it needn't be nearer the real one than the gap without."], "caution": "Some of these results are doubtful; see the notes after them.", "values": {"conductivity_W_per_m_K": null}, "structure": {"cell": {"a": 4.017, "c": 28.092}, "sites": [["Bi", "6c", 0, 0, 0.3997], ["S", "3a", 0, 0, 0], ["S", "6c", 0, 0, 0.216]], "relaxed_in": "r²SCAN+rVV10", "starting_structure": "a guess, made by putting other elements into another crystal's structure, and relaxing or resizing it with learned potentials"}, "ground_state": {"method": "r²SCAN+rVV10", "program": "dft", "energy_above_hull_meV_per_atom": 33, "magnetic_order": "none"}, "notes_on_the_results": {"notes": ["The conductivity isn't settled, since at 600 K the calculated widths of its phonons are on average 9.0% of their frequencies, and we trust this perturbation theory only up to 8%. The fitted force constants give no imaginary phonon.", "Much of the heat would pass by tunnelling between modes, which this method overestimates in a crystal of weakly bound layers, chains or molecules. The solution itself came to 1.44 W/(m K), as a mean over directions. That and the figures below may be far off, and count as no values. In our tests, crystals that were too anharmonic mostly came out at 0.4 to 0.9 times their measured conductivities, but CuI at 4 times. The force constants were fitted to the forces in 114 randomly displaced supercells, with Born charges found by perturbation theory with r²SCAN.", "By direction, the solution came to 1.85 W/(m K) in the plane of a and b, and 0.64 along c. The lowest isn't settled, since much of it is tunnelling between modes, which this method overestimates across weakly bound layers or chains.", "The heat capacity is 1.56 MJ/(m³ K). In displacements as large as classical thermal motion's, the cubic forces are 27% of the harmonic ones. The strongest bonds set that figure, which says little of a loosely held atom. Over all the modes, most of which carry little heat, the phonons' widths are on average 9.0% of their frequencies. Four-phonon collisions make 14% of the scattering of those that carry the heat.", "Half of the heat is carried by phonons below 31 cm⁻¹, and nine tenths below 145, in a spectrum that reaches 272. Half is carried by free paths of over 16 nm, in modes that hold 1.2% of the heat capacity. Half is carried by phonons that are faster than 1.7 km/s, and half by those that live longer than 7.9 ps. These medians follow whichever modes still carry the heat, so more scattering can raise them.", "By frequency, in steps of 20 cm⁻¹ from zero, the shares of the heat are 22, 40, 12, 8, 3, 1, 3, 3, 2 and 1%, with 4% above 200. By branch, counted from the lowest at each wavevector, the first 6 carry 26, 19, 25, 8, 6 and 2%, and the other 9 together 14%.", "These are the 8 modes with the largest shares of the heat on this mesh of 2,601 wavevectors, each with its number of equivalent wavevectors, its frequency, speed and lifetime, and their joint share: branch 3 at q = (1/17, 0, 0), ×6, 22 cm⁻¹, 3.8 km/s, 23 ps, 4.3%; branch 3 at q = (1/17, 0, 1/3), ×6, 21 cm⁻¹, 3.3 km/s, 30 ps, 3.4%; branch 3 at q = (0, 0, 1/3), ×2, 9 cm⁻¹, 2.3 km/s, 190 ps, 2.9%; branch 1 at q = (1/17, 0, 0), ×6, 8 cm⁻¹, 1.7 km/s, 60 ps, 2.3%; branch 3 at q = (0, 1/17, 1/3), ×6, 25 cm⁻¹, 3.5 km/s, 17 ps, 2.2%; branch 2 at q = (1/17, 0, 0), ×6, 13 cm⁻¹, 2.2 km/s, 32 ps, 2.0%; branch 2 at q = (0, 1/17, 1/3), ×6, 11 cm⁻¹, 2.0 km/s, 44 ps, 1.9%; branch 1 at q = (1/17, 1/17, 1/3), ×12, 15 cm⁻¹, 1.7 km/s, 28 ps, 1.3%. The modes nearest Γ also stand for the longer waves that the mesh misses, so their shares, and those of the lowest frequencies, depend on the mesh.", "It would be 14% higher without four-phonon scattering, the same with one isotope of each element, and 1% lower by relaxation times, which treat every collision as resisting the flow. Tunnelling between modes gives 21% of it, or 0.30 W/(m K), which is left out of the shares of the heat above. Our own correction for the longest sound waves, which phono3py's mesh samples poorly, gives 8% of the conductivity. In grains of 100 nm, whose walls scatter every phonon, it is 1.18 W/(m K), or 82% as much. That includes 0.30 W/(m K) of tunnelling, which was calculated again with the walls' scattering added to the modes' widths. Of the heat in those grains, tunnelling aside, half is carried below 39 cm⁻¹ and nine tenths below 160, and the lowest three branches carry 62%. Tunnelling isn't calculated again for the mean values without four-phonon scattering and with one isotope of each element, but is held at 0.30 W/(m K).", "By the fitted force constants, the lowest optical mode at Γ is 41 cm⁻¹, moving the atoms mostly perpendicular to c, with 94% of its kinetic energy on Bi; and the lowest mode of the waves that double the cell, at q = (0, 0, 3/2), is 17 cm⁻¹, moving the atoms mostly perpendicular to c, with 87% of its kinetic energy on Bi and 13% on S. Under 40 cm⁻¹ the fit can be off by tens of cm⁻¹, and can hide a weak instability. A mode can be low because its atoms are heavy, so these shares needn't show which atom is held most loosely.", "At 600 K its phonons are strongly damped. Heat then also shifts their frequencies, which is left out, and can change the value by a third or more.", "A separate calculation of its harmonic spectrum, by frozen waves, found no imaginary mode at its own wavevectors.", "The remaining notes are on the crystal's structure and ground state.", "The crystal lies 33 meV per atom above another structure of this formula, a measured one (COD 9003474) in space group Pnma."]}, "run_times": {"this_property": ["Drawing of randomly displaced supercells: 1 s on 4 vCPUs (AMD EPYC).", "r²SCAN+rVV10 single point, 70 runs: from 6 s (30 atoms, 2×2×2 k-mesh) to 21 s (30 atoms, 36 k-points) on 16 vCPUs, summing to 11 min.", "r²SCAN+rVV10 single point, 48 runs: from 10 s (20 atoms, 2×2×2 k-mesh) to 19 s (25 atoms, 8 k-points) on 4 vCPUs (AMD EPYC), summing to 12 min.", "r²SCAN DFPT permittivity and Born charges with their ground state (5 atoms, 242 k-points, 675-point k-mesh for the density and further k-points of its own for the field's response): 23 s on 16 vCPUs (AMD EPYC).", "phono3py and FourPhonon, phonon Boltzmann transport with three-phonon scattering and randomly sampled four-phonon processes, after a fit of force constants to given forces (5 atoms, 2,601 three-phonon q-points): 4.2 min on 16 vCPUs (AMD EPYC).", "Together these used 4.9 vCPU-hours."]}}